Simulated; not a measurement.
{"series": "The resistance of grain boundaries in CoSi2 (fluorite): the misorientation of the (310) twin, on other planes through [001]", "what_changes": "the plane's inclination to (310). A member keeps its usual name, which may be another description of the same boundary.", "about": "These values are gathered from the members' own records, and the series may have further members that aren't given here. A pair of members is compared in the methods that have both. The methods disagree on it if two put it in opposite orders, each by more than any stated margin, and it's otherwise too close to tell if one is within that margin. Signs are counted likewise. A percentage is null where the mean size is within the margin. Agreement between methods doesn't show that they're right.", "quantities": [{"quantity": "the specific resistance at 300 K, in fΩ m²", "methods_and_checks": [{"for": ["Σ5 (310)[001] symmetric tilt boundary, at 0°"], "about": "Landauer transmission from plane-wave DFT, in r²SCAN, PBEsol and LAK (the meta-GGA of Lebeda, Aschebrock and Kümmel), across one flat, ordered boundary that r²SCAN relaxed from potentials' proposals. The resistance leaves out the perfect crystals' ballistic one. We found no usable measurement of the resistance of a boundary or fault in such a compound. On elemental metals' clean boundaries this method missed its lab check, as in earlier studies, since real polycrystals resisted up to several times as much."}, {"for": ["Σ5 (430)/(100)[001] asymmetric tilt boundary, at 18.4°", "Σ5 (210)[001] symmetric tilt boundary, at 45.0°"], "about": "Landauer transmission from plane-wave DFT, in r²SCAN, PBEsol and LDA, across one flat, ordered boundary that r²SCAN relaxed from potentials' proposals. The resistance leaves out the perfect crystals' ballistic one. We found no usable measurement of the resistance of a boundary or fault in such a compound. On elemental metals' clean boundaries this method missed its lab check, as in earlier studies, since real polycrystals resisted up to several times as much."}], "members": [{"member": "Σ5 (310)[001] symmetric tilt boundary, at 0°", "note": "Few or none of the search's random starts led straight to this form, so a lower one may well exist.", "r²SCAN": 2.36, "PBEsol": 2.23, "LAK": 2.48}, {"member": "Σ5 (430)/(100)[001] asymmetric tilt boundary, at 18.4°", "note": "In PBEsol and LDA: the program warned of lost moment.", "r²SCAN": 2.5, "PBEsol": 2.51, "LDA": 2.48}, {"member": "Σ5 (210)[001] symmetric tilt boundary, at 45.0°", "note": "Few or none of the search's random starts led straight to this form, so a lower one may well exist. In PBEsol and LDA: the program warned of lost moment. In PBEsol: the program warned of changed spin.", "r²SCAN": 4.65, "PBEsol": 4.88, "LDA": 4.75}], "agreement": {"margin": 0.02, "all methods": {"on_each_member's_sign": {"agree": 3, "disagree": 0}, "on_each_pair's_order": {"agree": 3, "disagree": 0}}, "PBEsol against r²SCAN": {"on_each_member's_sign": {"agree": 3, "disagree": 0}, "on_each_pair's_order": {"agree": 3, "disagree": 0}, "mean_difference": 0.0367, "mean_absolute_difference_as_percent_of_the_mean_size": 3.9, "mean_absolute_difference_in_changes_between_members_as_percent_of_their_mean_size": 15.7}, "LDA against r²SCAN": {"on_each_member's_sign": {"agree": 2, "disagree": 0}, "on_each_pair's_order": {"agree": 1, "disagree": 0}, "mean_difference": 0.04, "mean_absolute_difference_as_percent_of_the_mean_size": 1.7, "mean_absolute_difference_in_changes_between_members_as_percent_of_their_mean_size": 5.6}}}]}